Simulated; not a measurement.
{"formula": "PbSnI4", "space_group": "C2/m", "property": "relaxed structure and formation energy", "method": {"name": "r²SCAN+rVV10", "program": "dft", "known_error": "On layered crystals in our tests, it missed measured formation enthalpies by 0.08 eV per atom and volumes by 1.9% on average. Its competing phases and elements may have used any of our builds. Put on one zero, their energies agreed within 0.13 meV per atom in nine of ten, but about one magnetic run in fifty ended in another state."}, "notes": ["A learned potential took the relaxation's first steps, and DFT finished it. No distortion of lower symmetry was looked for, except any that an order of spins or orbitals brings, so the crystal may be unstable against one.", "The values with spin–orbit coupling rest on a further run, with no atom moved. All the others leave it out. In our tests on four compounds of Pb, formation energies lay 0.12 eV per atom below measured enthalpies on average without the coupling, and 0.03 below with it.", "The hull is built from a list of measured and predicted phases of these elements, in the same method. Most of those were relaxed by a learned potential and then loosely by DFT, which in a few left the potential's cell as it was.", "Without spin–orbit coupling, which lowers free atoms of Tl, Pb, Bi and Po, the cohesive energy is too high.", "A label such as I1 counts that element's sites, in the structure's order.", "The formation energy is relative to fcc Pb, grey Sn and solid I₂.", "Without spin–orbit coupling, the gap in r²SCAN+rVV10 of a halide of Tl or Pb is typically about 10% too narrow.", "With spin–orbit coupling a gap in r²SCAN+rVV10 is usually too narrow, so it needn't be nearer the real one than the gap without."], "structure": {"cell": {"a": 16.118, "b": 4.516, "c": 7.825, "beta": 119.05}, "sites": [["Pb", "2a", 0, 0, 0], ["Sn", "2d", 0, 0.5, 0.5], ["I", "4i", 0.1324, 0, 0.4701], ["I", "4i", 0.3667, 0, 0.0378]], "relaxed_in": "r²SCAN+rVV10", "before_relaxation": {"source": "a calculated one from the Alexandria database", "space_group": "C2/m", "cell": {"a": 17.051, "b": 4.611, "c": 7.997, "beta": 117.77}, "sites": [["Pb", "2a", 0, 0, 0], ["Sn", "2d", 0, 0.5, 0.5], ["I", "4i", 0.1225, 0, 0.4595], ["I", "4i", 0.3763, 0, 0.0485]]}}, "values": {"formation_energy_eV_per_atom": -0.627, "energy_above_hull_meV_per_atom": 0, "cohesive_energy_eV_per_atom": 2.69, "band_gap_eV": 2.19, "gap_is_direct": true, "least_direct_gap_eV": 2.19, "density_g_per_cm3": 5.56, "volume_Å3_per_atom": 41.49, "magnetic_order": "none", "formation_energy_with_spin_orbit_eV_per_atom": -0.574, "band_gap_with_spin_orbit_eV": 1.66, "least_direct_gap_with_spin_orbit_eV": 1.66, "dimensions_of_bonding": 2, "is_polar": false, "nearest_neighbours_Å": {"Sn–I": 3.19, "Pb–I": 3.23}, "neighbours": {"Pb": "6 I at 3.23 Å [PbI₆ octahedron]", "Sn": "6 I at 3.19 Å [SnI₆ octahedron]", "I1": "2 Sn at 3.19 Å and 1 Pb at 3.23 Å", "I2": "1 Sn at 3.19 Å and 2 Pb at 3.23 Å"}, "lowest_mixture_of_other_formulas": [{"formula": "PbSn2I6", "space_group": "P-31m", "share_of_atoms": 0.75, "formation_energy_eV_per_atom": -0.592, "structure_is_from": "Alexandria"}, {"formula": "PbI2", "space_group": "P6_3mc", "share_of_atoms": 0.25, "formation_energy_eV_per_atom": -0.732, "structure_is_from": "the Materials Project"}], "energy_above_that_mixture_meV_per_atom": 0}, "notes_on_the_results": {"notes": ["Through its 6 I, Pb shares edges with 2 Pb and 4 Sn. Through its 6 I, Sn shares edges with 4 Pb and 2 Sn.", "The strongest bonds, judged by their lengths, form layers, and the shortest contact between those is I–I at 4.18 Å.", "Another structure of this formula, one from OQMD in space group P2/m, is level with the crystal, and has nearly the same volume.", "No moments survive from a start with parallel spins.", "The band gap is direct, at the zone-boundary point k = (1, 0, 0). Here k is in the reciprocal axes of the conventional cell."]}, "run_times": {"relaxation_and_ground_state": ["The learned potential PET-MAD, first guess at the structure, which DFT may not use (6 atoms): 14 s on 4 vCPUs (Intel Xeon).", "r²SCAN+rVV10 single point, 2 runs (6 atoms): 5 s (24 k-points) and 14 s (45 k-points, spin-polarised) on 4 vCPUs.", "r²SCAN+rVV10 relaxation (6 atoms, 45 k-points, 7 steps): 31 s on 4 vCPUs (Intel Xeon).", "r²SCAN+rVV10 relaxation (6 atoms, 160 k-points, 5 steps): 13 s on 16 vCPUs (Intel Xeon).", "r²SCAN+rVV10 single point with band energies (6 atoms, 45 k-points, bands at 104 k-points): 6 s on 16 vCPUs (AMD EPYC).", "r²SCAN+rVV10 single point with band energies (6 atoms, 45 k-points, bands at 49 k-points): 11 s on 4 vCPUs (AMD EPYC).", "r²SCAN+rVV10+SOC single point with band energies, 2 runs (6 atoms, 24 k-points): 5 s (bands at 10 k-points) and 9 s (with a search for the band edges over many further k-points) on 16 vCPUs (AMD EPYC).", "Together these used 14 vCPU-minutes."]}}